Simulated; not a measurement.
{"formula": "Mg6Pt2Au", "space_group": "Immm", "property": "electric field gradients and quadrupole couplings", "method": {"name": "r²SCAN", "program": "dft", "known_error": "In our tests on 74 crystals, 83 quadrupole couplings of various elements lay typically 10% from the measured ones, and within 25% four times in five, though small ones can be far off."}, "notes": ["Spin–orbit coupling is left out, which can move the gradients at and beside Pt and Au. In our tests it moved some heavy elements' by next to nothing, and Bi's in Bi₂Se₃ by over half."], "caution": "Some of these results are doubtful; see the notes after them.", "structure": {"cell": {"a": 4.444, "b": 6.292, "c": 13.328}, "sites": [["Mg", "4g", 0, 0.2401, 0], ["Mg", "8l", 0, 0.2553, 0.3294], ["Pt", "4i", 0, 0, 0.1667], ["Au", "2c", 0.5, 0.5, 0]], "relaxed_in": "r²SCAN", "starting_structure": "a calculated one from the Alexandria database"}, "values": {"sites": null}, "ground_state": {"method": "r²SCAN", "program": "dft", "energy_above_hull_meV_per_atom": 75, "magnetic_order": "none"}, "notes_on_the_results": {"notes": ["The gradients are for atoms at rest. Vzz is the tensor's principal value of largest size, in 10²¹ V/m², and η its asymmetry. C_Q is the size of eQVzz/h, for ¹⁹⁷Au, which has spin 3/2 and Q = +547 mb (Stone, IAEA, INDC(NDS)-0833, 2021). A site's number counts its element's sites in the structure's order. None is given as a value, since a gradient at Au didn't settle.", "The gradient at Au didn't settle, since its Vzz of about +1.28 changes by 0.40 on a coarser mesh of k-points.", "Vzz at other sites: Mg1 +0.51 (with η = 0.89, so of unsure sign), Mg2 +0.55, Pt +0.32. Vzz at Pt is unsure, since it changes much with the k-points.", "At another element's site that isn't called unsure, a coarser mesh of k-points may change the gradient by up to a quarter, or by 0.04 × 10²¹ V/m² where it is small."]}, "run_times": {"this_property": ["r²SCAN single point with electric field gradients, 2 runs (9 atoms, 800 eV cutoff): 25 s (1,080 k-points) and 56 s (2,560 k-points) on 16 vCPUs (Intel Xeon)."]}}